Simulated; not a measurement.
{"material": "amorphous Sb₃₈As₂₀Te₄₂", "family": "infrared chalcogenide glasses", "design": {"base": "Te", "second": "As", "second_percent": 20, "third": "Sb", "third_percent": 38, "fourth": null, "fourth_percent": 0}, "nominal_atomic_percent": {"As": 20.0, "Sb": 38.0, "Te": 42.0}, "method": "A learned potential (a NEP) cooled 6 melts of about 100 atoms (starting temperature 1200 K) at 0.7 to 6.3 K/ps, under 0.3 GPa, and another, PET-MAD, annealed them. r²SCAN+rVV10 then relaxed each glass's atoms and volume at 0 K. The melts were cooled under a load, which was chosen to bring six trial glasses near their measured densities. So fast a quench leaves more disorder than a real glass has, and the composition may really crystallise or unmix. The cells were relaxed in r²SCAN+rVV10 at one k-point, without spin, first by VASP and then more tightly by our DFT code, which moved a cell's atoms by up to 0.10 Å. The density, the neighbours, the spectrum and HSE06's levels are our DFT code's, of the cells as it left them. The moduli, the formation energy and any dielectric constant are VASP's, of the cells as VASP had left them. A cell counts as relaxed if no force is over 0.15 eV/Å. A learned potential proposes how the ions follow a strain or a field, and directions in which it slides are pinned. That can leave one cell's modulus a fifth too high. The moduli are Voigt's averages, an upper bound. Neighbours are counted within 0.4 Å of the sum of their covalent radii but not across four-membered rings, and their means are over the atoms. The mean bond length averages each kind of bond's median. The formation energy is from the elements' crystals and molecules, whose runs had their own cutoff and k-meshes, with no correction. The electrons' responses are plain r²SCAN's. The spectrum is our DFT code's, of independent electrons on a 2×2×2 mesh, with the empty bands raised by HSE06's shift. Tauc's line is fitted where α is 100,000 to 400,000 per cm. The index is at 1550 nm, from that spectrum alone. The index leaves out the defects' absorption, below the Tauc gap or under 0.25 eV in r²SCAN. A nearly gapless cell's index can be a fifth from the others'. The gap between a cell's HSE06 levels is left out where its gap at Γ in r²SCAN+rVV10 is under 0.25 eV, as such a cell may have a lower state with spin. In plain r²SCAN the mean gap of the cells whose HSE06 gaps are given is 0.54 eV at Γ, but 0.33 eV on the spectrum's mesh, so a gap at Γ can overstate a cell's band gap.", "check_against_measurements": {"summary": "Against measurements on chalcogenide films and glasses, this method's mean error, and its root-mean-square error in a change, were: density 3% low and 4% (32 cases, and 1 with no value); Young's modulus 14% low and 20% (32 cases); index 7% high and 11% (18 cases); dielectric constant κ 4% high and 24% (8 cases, and 2 with no value); Tauc gap 22% low and 29% (27 cases). Over amorphous materials of all sorts, they were 1% high and 2% for 50 bond lengths, and 1% high and 13% for 53 coordination numbers. Between like materials the Tauc gap did no better than predicting no change. There were too few cases to judge dielectric constant κ. No formation energy or thermal conductivity was compared. The check didn't have our DFT code's relaxation, spectra and levels, so the errors with those are untested.", "properties": {"density": {"bar": "met", "least_change_taken_as_resolved": "10%"}, "Young's modulus": {"bar": "missed, with an error in a change of 20%, against a bar of 13% and 44% for predicting no change", "least_change_taken_as_resolved": "22%"}, "refractive index": {"bar": "missed, with an error in a change of 11%, against a bar of 3.5% and 22% for predicting no change", "least_change_taken_as_resolved": "13%"}, "mean bond length": {"bar": "missed, with an error in a change of 2.7% among films, against a bar of 2% and 22% for predicting no change", "least_change_taken_as_resolved": "4%"}, "mean coordination number": {"bar": "missed, with an error in a change of 13% (15% among films), against a bar of 10% and 69% for predicting no change", "least_change_taken_as_resolved": "17%"}}, "failed": {"Tauc gap, between like materials": "an error in a change of 29%, against a bar of 9% and 24% for predicting no change"}}, "density_g_per_cm3": {"mean": 5.785, "standard_error": 0.026, "cells": 6}, "youngs_modulus_gpa": null, "refractive_index": {"mean": 5.07, "standard_error": 0.09, "cells": 6}, "tauc_gap_ev": {"mean": 0.612, "standard_error": 0.028, "cells": 6}, "mean_coordination": {"mean": 2.717, "standard_error": 0.023, "cells": 6}, "mean_bond_length_angstrom": {"mean": 2.793, "standard_error": 0.005, "cells": 6}, "formation_energy_ev_per_atom": {"mean": 0.052, "standard_error": 0.003, "cells": 6}, "reuss_lower_bound_on_youngs_modulus_gpa": null, "neighbours": {"As": {"As": {"number": 1.083, "median_distance_angstrom": 2.474}, "Sb": {"number": 1.442, "median_distance_angstrom": 2.709}, "Te": {"number": 0.575, "median_distance_angstrom": 2.631}}, "Sb": {"As": {"number": 0.759, "median_distance_angstrom": 2.709}, "Sb": {"number": 0.447, "median_distance_angstrom": 2.926}, "Te": {"number": 1.965, "median_distance_angstrom": 2.879}}, "Te": {"As": {"number": 0.274, "median_distance_angstrom": 2.631}, "Sb": {"number": 1.778, "median_distance_angstrom": 2.879}, "Te": {"number": 0.071, "median_distance_angstrom": 2.932}}}, "spectrum": {"note": "Near and below the gap it includes the defect states that so fast a quench leaves. There one cell's transition can dominate, and so coarse a mesh can exaggerate it.", "photon_energy_ev": [0.1, 0.6, 1.1, 1.6, 2.1, 2.6, 3.1, 3.6], "epsilon_2": [0.0, 3.044, 10.336, 18.586, 22.257, 21.866, 19.528, 16.375]}, "each_cells_hse06_gap_between_levels_at_gamma_ev": [0.709, 0.793, 0.917, null, 0.593, 0.769], "hse06_shift_of_the_spectrum_ev": 0.246, "each_cells_refractive_index": [5.286, 5.051, 4.694, 4.971, 5.173, 5.247], "notes_on_the_results": {"why_null": "Values of youngs_modulus_gpa and reuss_lower_bound_on_youngs_modulus_gpa that aren't known to be sound are left out.", "remarks": ["3 of the 6 melts showed Bragg peaks at first, and ended amorphous only when cooled again, faster.", "Cell 1 gave no response to a field. The electrons didn't reach self-consistency.", "Cell 2 gave no response to a field. As VASP had left it, its electrons didn't converge along every axis, and its response is left out.", "Cell 3 gave no response to a field. The electrons didn't reach self-consistency.", "Cell 4 gave no response to a field. As VASP had left it, its gap in r²SCAN is under 0.25 eV, which is too narrow for a finite field.", "HSE06's highest filled and lowest empty levels at Γ may be a defect's.", "HSE06's shift is how much further apart it puts the six levels on each side of the gap, on average, than r²SCAN does.", "Tauc's line is fitted to the cells' mean r²SCAN spectrum of independent electrons, raised by HSE06's shift, where α is 100,000 to 400,000 cm⁻¹.", "The cells that have a spectrum have a mean density of 5.785 g/cm³.", "These cells' mean spectrum absorbs at the index's wavelength (α is about 40,000 cm⁻¹), so that figure is the real part."]}, "run_times": ["melt and quench on a learned NEP in LAMMPS, and an anneal on PET-MAD-S 1.6, 6 runs (100 atoms): 1,149 to 1,478 s each on 4 vCPUs (AMD EPYC).", "r²SCAN+rVV10 relaxation in our DFT code, 6 runs (100 atoms): 77 to 234 s each on 8 vCPUs (AMD EPYC, Intel Xeon).", "r²SCAN optical spectrum and HSE06 levels in our DFT code, 6 runs (100 atoms): 109 to 147 s each on 16 vCPUs (AMD EPYC)."]}